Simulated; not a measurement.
{"formula": "InGaSeS", "space_group": "P-3m1", "property": "one free layer's structure and bands, and the energy to peel it off the crystal", "method": {"name": "r²SCAN+rVV10", "program": "dft", "known_error": "In our tests its exfoliation energies lay within the wide scatter of measurements for three crystals and 35% under the one measurement for a fourth, the gaps of 11 monolayers were on average a fifth narrower than tunnelling spectra give on a substrate (which itself narrows them), and the ionisation energies of three dichalcogenides were within 0.15 eV of the usual values on a substrate, so that with the narrow gaps their affinities came out 0.4 to 0.6 eV too large, while wide-gap BN's ionisation energy was 1.5 eV too small."}, "notes": ["Here k is in the reciprocal vectors of the layer's cell.", "The layer is polar, so its ionisation energies and affinities are for its lower face and then its upper one, by the heights in its structure.", "The layer's values leave out spin–orbit coupling.", "The shortest contact between the crystal's layers is S–S.", "The layer was relaxed with about 14 Å of vacuum between its images, keeping its symmetry, and wasn't tested for distortions or unstable vibrations. Its cell is converged to about 0.3% by its stress, with any steps made between relaxations in fixed cells.", "The space group and the ground state are the bulk crystal's, as are the sizes of the errors in the later notes, though their warnings about the method hold for the layer too.", "The remaining notes are on the crystal's structure and ground state.", "The gap in r²SCAN+rVV10 is typically 20 to 30% too narrow, by our tests."], "caution": "Some of these results are doubtful; see the notes after them.", "values": {"exfoliation_energy_meV_per_Å2": 15.4, "exfoliation_energy_meV_per_atom": 48, "layer_band_gap_eV": 2.35, "layer_gap_is_direct": null, "layer_least_direct_gap_eV": 2.43, "layer_least_direct_gap_at": "Γ", "layer_ionisation_energy_eV": [6.65, 6.13], "layer_electron_affinity_eV": [4.3, 3.78], "layer_step_in_vacuum_level_eV": 0.53, "layer_magnetic_order": "none", "layer_thickness_between_outermost_nuclei_Å": 4.97, "layer_strain_when_freed_percent": -0.2, "layer_spacing_in_the_crystal_Å": 8.13, "shortest_contact_between_layers_Å": 3.77}, "structure": {"free_layer": {"layer_group_in_its_standard_setting": "p3m1", "cell": {"a": 3.8, "b": 3.8, "gamma": 120.0}, "columns": ["element", "x", "y", "height_Å"], "atoms": [["In", 0.6667, 0.3333, -1.276], ["Ga", 0.6667, 0.3333, 1.341], ["Se", 0.3333, 0.6667, 2.485], ["S", 0.3333, 0.6667, -2.485]], "relaxed_in": "r²SCAN+rVV10"}, "bulk_crystal": {"cell": {"a": 3.807, "c": 16.26}, "sites": [["In", "2d", "1/3", "2/3", 0.1681], ["Ga", "2d", "1/3", "2/3", 0.329], ["Se", "2d", "1/3", "2/3", 0.6008], ["S", "2d", "1/3", "2/3", 0.9059]], "relaxed_in": "r²SCAN+rVV10", "starting_structure": "a calculated one, made by putting other elements into a structure from the Materials Project or the Crystallography Open Database and relaxing it with the learned potential PET-OMat"}}, "ground_state": {"method": "r²SCAN+rVV10", "program": "dft", "energy_above_hull_meV_per_atom": 41, "magnetic_order": "none"}, "notes_on_the_results": {"notes": ["The layer's gap comes out indirect, with its valence top at a point near k = (0.11, 0.08) and its conduction bottom at Γ, but by under 0.1 eV, too little for the method to settle.", "The layer's gap in HSE06 isn't given, since that is set up only for a layer with a gap of its own whose two faces' vacuum levels differ by under 0.5 eV."]}, "run_times": {"this_property": ["r²SCAN+rVV10 single point, 9 runs: from 4 s (4 atoms, 36 k-points, cell with vacuum) to 20 s (8 atoms, 72 k-points) on 4 vCPUs, summing to 80 s.", "r²SCAN+rVV10 relaxation in a fixed cell, 3 runs (4 atoms, 36 k-points, cell with vacuum): from 6 s (4 steps) to 9 s (5 steps) on 4 vCPUs, summing to 21 s.", "r²SCAN+rVV10 single point with band energies, 2 runs (4 atoms, 36 k-points, cell with vacuum): 8 s (bands at 11 k-points) and 13 s (bands at 39 k-points) on 4 vCPUs (AMD EPYC).", "Together these used 8.1 vCPU-minutes."]}}